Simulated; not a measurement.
{"material": "amorphous La₆₆Zr₃₄ oxide", "nominal_atomic_percent": {"La": 24.72, "O": 62.55, "Zr": 12.73}, "how_its_cells_were_made": "The learned potential PET-MAD-S 1.6 cooled 6 melts of about 98 atoms (starting temperature 4000 to 4400 K) at 89 to 800 K/ps, with its pressure corrected to DFT's, to 45% of their starting temperature, and then to 300 K in a few ps. VASP, in r²SCAN+rVV10 without spin, then relaxed each glass's atoms and volume at 0 K. Springs kept the hot anions from pairing. So fast a quench leaves more disorder than a real glass has, and the composition may really crystallise or unmix.", "cell": "Number 6 of 6. One cell's values scatter about the glass's.", "atoms_in_the_cell": {"La": 24, "O": 60, "Zr": 12}, "structure": {"method": "A learned potential's quench, last relaxed in r²SCAN+rVV10 by our DFT code.", "cubic_cell_side_angstrom": 11.4, "positions_angstrom": {"La": [[10.46, 10.58, 8.44], [5.04, 7.03, 10.45], [3.29, 8.94, 2.01], [7.38, 4.34, 11.1], [7.88, 9.44, 11.32], [3.18, 1.0, 3.19], [7.27, 10.69, 3.42], [6.73, 1.36, 8.91], [0.08, 9.82, 0.38], [1.37, 7.02, 10.06], [11.36, 10.64, 3.97], [9.18, 1.2, 1.03], [9.94, 7.45, 2.0], [3.8, 4.49, 8.44], [1.78, 2.1, 10.98], [7.13, 3.25, 3.26], [1.44, 1.79, 7.03], [0.98, 3.77, 3.93], [3.02, 10.24, 6.33], [3.54, 4.71, 1.52], [1.4, 7.48, 4.53], [7.11, 4.35, 7.05], [9.15, 6.78, 8.98], [9.44, 1.69, 5.66]], "O": [[7.58, 10.6, 9.02], [9.88, 4.66, 7.67], [8.95, 3.56, 1.43], [0.93, 9.58, 9.53], [9.17, 10.54, 5.23], [0.92, 3.58, 8.71], [0.09, 5.77, 5.42], [9.83, 8.19, 10.88], [3.34, 1.11, 5.63], [8.58, 3.88, 5.03], [8.58, 1.36, 3.38], [0.14, 6.26, 0.55], [10.87, 2.58, 11.03], [3.23, 5.32, 10.66], [4.56, 10.81, 1.93], [2.1, 0.72, 9.04], [2.22, 6.11, 8.05], [5.8, 9.11, 10.44], [3.72, 9.4, 8.47], [10.31, 1.5, 8.01], [9.71, 4.89, 10.48], [3.67, 8.1, 5.53], [5.37, 11.15, 7.01], [6.03, 5.18, 9.25], [4.59, 7.07, 1.46], [2.49, 4.2, 6.16], [6.78, 8.89, 5.08], [2.37, 10.14, 4.0], [5.67, 3.55, 5.17], [7.14, 6.74, 0.19], [7.15, 11.31, 1.15], [10.69, 5.21, 2.92], [2.62, 5.85, 3.65], [1.97, 11.29, 0.37], [7.35, 1.83, 6.57], [8.12, 3.17, 9.06], [0.78, 1.32, 3.56], [9.32, 8.72, 7.61], [9.88, 10.33, 2.05], [6.71, 2.07, 11.26], [1.25, 3.66, 1.39], [3.89, 2.16, 0.95], [8.14, 6.52, 6.09], [0.69, 10.94, 6.4], [0.76, 8.51, 2.51], [5.04, 2.63, 7.73], [9.93, 11.14, 10.72], [11.35, 3.09, 5.9], [10.07, 7.84, 4.47], [4.73, 0.15, 10.12], [5.46, 6.28, 4.11], [5.99, 4.66, 1.71], [2.83, 8.64, 11.17], [7.47, 8.53, 2.2], [3.42, 3.36, 3.56], [8.22, 6.0, 3.14], [11.23, 6.73, 8.36], [6.19, 7.97, 7.75], [5.71, 1.09, 3.97], [4.97, 5.62, 6.65]], "Zr": [[5.52, 7.45, 5.83], [2.79, 10.41, 9.96], [8.69, 8.62, 5.77], [6.49, 6.72, 2.24], [5.29, 0.74, 0.52], [9.47, 5.64, 4.72], [0.58, 5.12, 7.29], [5.81, 9.74, 8.5], [10.8, 4.41, 0.87], [5.34, 1.55, 5.93], [10.16, 3.24, 9.12], [4.04, 4.79, 4.93]]}}, "density": {"method": "The volume that VASP's r²SCAN+rVV10 gave after the learned potential's quench.", "known_error": "It was 4% from the measured density (root mean square) in 45 oxide glasses and dense films.", "g_per_cm3": 6.04}, "thermal_conductivity": {"method": "Calculated by the harmonic theory of Allen and Feldman, in r²SCAN+rVV10 without spin, by our plane-wave PAW DFT code. That relaxed the cell's atoms again at its volume, to 0.003 eV/Å, and found its force constants by perturbation theory, at 500 eV and Γ. They were interpolated to 4×4×4 wavevectors, with the long-ranged forces of the Born charges. A mode's diffusivity sums its couplings to the others by the heat flux, and we gave that sum's delta function a Gaussian's standard deviation of 0.93 meV, which is four spacings of the lower half of the modes. The modes have Bose–Einstein statistics, and the structure is frozen at every temperature. Anharmonicity, the long free paths of sound waves, any electrons' heat and a film's interfaces are left out.", "known_error": "It usually reads low, and it failed its check on films. For about 55 bulk oxide glasses at room temperature, it gave a median 0.8 of the measured value, and 0.65 to 1.1 for eight in ten. About a quarter of those were measured as diffusivities, which we multiplied by our own heat capacities. For 19 oxide and nitride films the median was 0.8 too, but that range was 0.5 to 1.6, and it predicted the changes between one laboratory's films no better than assuming none. In–Zn and In–Ga–Zn oxides read 0.45 to 0.75, and no oxide of Hf or Zr could be checked. Other temperatures are nearly unchecked, and the cold values can be much lower still, as Si₃N₄'s was at 100 K.", "at_300_k_w_per_m_k": 0.795, "along_x_y_and_z_at_300_k_w_per_m_k": [0.773, 0.81, 0.802], "by_temperature_w_per_m_k": {"100 K": 0.44, "150 K": 0.589, "200 K": 0.687, "250 K": 0.752, "300 K": 0.795, "400 K": 0.845, "500 K": 0.871, "600 K": 0.887}}, "dielectric_response": {"method": "Perturbation theory in r²SCAN+rVV10 by our DFT code, on a shifted 2×2×2 mesh, with the ions' part from the harmonic modes at Γ. One soft mode can dominate that part in a cell.", "known_error": "These weren't themselves checked against measurements. In 356 oxide cells both constants were a median 2% above those of a method in VASP, whose static constant erred by about 25% against measured oxides. That one was 1.6 to 1.8 times too high for five of nine films with much La or Zr, and only 0.4 to 0.6 of the four highest measured constants, those of Nb₂O₅, SrTa₂O₆, LaLuO₃ and a bismuth borate.", "electronic_dielectric_constant": 4.43, "static_dielectric_constant": 26.1, "mean_born_charges_e": {"La": 4.15, "O": -2.65, "Zr": 4.97}}, "notes_on_the_results": {"remarks": ["3 of the 6 melts showed Bragg peaks at first, and ended amorphous only when cooled again, faster."]}, "run_times": ["r²SCAN+rVV10 relaxation, perturbation theory with a field and Allen–Feldman sums in our DFT code (96 atoms): 678 s on 16 vCPUs (AMD EPYC)."]}